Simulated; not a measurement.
{"formula": "Bi6GaO12", "space_group": "R-3", "property": "orbital make-up of the electronic states", "method": {"name": "r²SCAN, with Löwdin's projections of the states", "program": "our DFT code", "known_error": "In our tests on 61 crystals, our DFT code and VASP agreed within 0.05 eV on a centre and 1 point on a share nine times in ten, but another choice of orbitals often changes a share by 10 to 60% of itself, and typically moves a centre by 0.1 eV, or by 0.3 for an early metal's d and 0.7 for a metal's p."}, "notes": ["Our DFT code projects the states on free atoms' orbitals, made orthogonal by Löwdin's method, and our own script averages over energy, so counts and shares are approximate.", "A shell's centre is the mean energy of the middle 80% of its filled states, over all its element's atoms, and its marks are the means around their 10% and 90% points. Its count includes its share of the bonds, so a formally empty shell has one too.", "What a shell has below the lowest energy that is counted, as in the 2s bands of N, O and F, is left out, so its count can be short.", "Energies are from the Fermi level, and states are counted down to −12 eV, or −17 for Bi 6s and Ga 4s. A shell may have gaps between its marks, so its centre is a mean and needn't be a level. Weight in a distant band can pull a mark far out, and the centre too.", "Densities of states are of both spins, and are converged to about 5%, except beside narrow peaks and in dips. Those at the Fermi level are averaged over about 0.1 eV, so beside a steep edge they take in its tail.", "The rest of the states lies in shells that aren't named, such as most elements' outer s, or in no orbital, as between the atoms.", "These states are calculated without spin–orbit coupling, which would split Bi 6p.", "The remaining notes are on the crystal's structure and ground state.", "Without a U, r²SCAN can turn an insulating oxide or halide with moments into a metal.", "r²SCAN can give a metal moments that are too large, or that the real one lacks, and can choose the wrong order."], "caution": "The crystal's structure or ground state is in some doubt; see the notes after the results.", "values": {"filled_shells": {"Bi 6s": {"electrons_per_atom": 1.7, "centre_eV": -8.52, "lower_mark_eV": -10.4, "upper_mark_eV": -0.5}, "Bi 6p": {"electrons_per_atom": 1.3, "centre_eV": -4.18, "lower_mark_eV": -5.4, "upper_mark_eV": -2.3}, "Ga 4s": {"electrons_per_atom": 0.5, "centre_eV": -5.94, "lower_mark_eV": -8.4, "upper_mark_eV": -4.3}, "Ga 4p": {"electrons_per_atom": 0.7, "centre_eV": -4.08, "lower_mark_eV": -5.6, "upper_mark_eV": -2.3}, "O 2p": {"electrons_per_atom": 4.9, "centre_eV": -2.89, "lower_mark_eV": -5.9, "upper_mark_eV": -0.9}}, "states_at_the_fermi_level_per_eV_per_atom": 0.56, "mean_states_per_eV_per_atom_in_ranges_from_the_fermi_level": {"−1.5 to 0 eV": 0.41, "−0.3 to 0 eV": 0.62, "0 to 0.3 eV": 0.4, "0 to 1.5 eV": 0.11}, "shares_at_the_fermi_level_percent": {"O 2p": 72, "Bi 6s": 22, "Bi 6p": 4, "the rest": 2}, "states_at_the_fermi_level_per_eV_per_atom_of_its_element": {"Bi 6s": 0.38, "Bi 6p": 0.077, "Ga 4s": 0.003, "Ga 4p": 0.023, "O 2p": 0.63}}, "structure": {"cell": {"a": 10.014, "c": 9.49}, "sites": [["Bi", "18f", 0.0525, 0.2554, 0.6674], ["Ga", "3a", 0, 0, 0], ["O", "18f", 0.0398, 0.2121, 0.3862], ["O", "18f", 0.0486, 0.1912, 0.8896]], "relaxed_in": "r²SCAN", "starting_structure": "a calculated one from the Alexandria database"}, "ground_state": {"method": "r²SCAN", "program": "our DFT code", "energy_above_hull_meV_per_atom": 141, "magnetic_order": "ferromagnetic", "kind_of_order_is_decided_in_this_method": false}, "notes_on_the_results": {"notes": ["Within 1.5 eV of the Fermi level the density of states, per eV and atom and averaged over about 0.1 eV, is highest (1.08) at the lower end of that range. Within 1.5 eV of the Fermi level it is lowest (0.000) at the upper end of that range.", "The remaining notes are on the crystal's structure and ground state.", "The magnetic order is undecided, since the lowest states are too close to rank with confidence.", "By the formula's charges, its Bi has a partly filled s shell, so in the real crystal those ions may split into two valences, and have no moments. In our tests the lowest forms of BaBiO₃, SrBiO₃ and BiO₂ had two Bi sites and no moments."]}, "run_times": {"this_property": ["Our DFT code, r²SCAN single point with density of states (19 atoms, 6×6×6 k-mesh, 10×10×10 k-mesh for the density of states, spin-polarised): 81 s on 16 vCPUs (AMD EPYC)."]}}